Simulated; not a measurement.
{"formula": "Ag3In5", "space_group": "P6_3/mcm", "property": "optical response and colour of a metal", "method": {"name": "r²SCAN", "program": "dft", "known_error": "In our tests on 21 metals, its reflectance near 633 nm missed the measured one by 4 percentage points in the median, but by 19 to 28 in copper, TiN and AuAl₂, and in an earlier test by 38 in VN."}, "notes": ["The spectrum is that of independent particles, without local fields or spin–orbit coupling. The free electrons' damping isn't calculated, but taken as 0.1 eV. The transitions between bands are smeared by 0.1 eV, and their lifetimes, which would smooth peaks and dips, are left out.", "A reflectance is a flat surface's at normal incidence, and the colour is that of its mirror reflection in daylight. They and ε are means over polarisations. The film is free-standing and has that mean ε, and the sunlight is AM1.5G. The sphere is far smaller than the wavelength, and a value for a range is a mean over photon energy.", "r²SCAN puts the filled d bands of Ag too high, so any transitions from them begin too low, in a true metal by some tenths of an eV.", "The lowest plasmon is taken as the first energy at which ε₁ rises through zero with an ε₂ under 2, or under 5 if that zero is sharp. The strongest peak of energy loss can lie far higher. Over 8 eV ε₁ often grazes zero, so the plasmon can be many eV wide, and another zero could have counted. Its energy hasn't been tested against measurement."], "structure": {"cell": {"a": 8.54, "c": 5.728}, "sites": [["Ag", "6g", 0.4175, 0, 0.25], ["In", "4d", "1/3", "2/3", 0], ["In", "6g", 0.771, 0, 0.25]], "relaxed_in": "r²SCAN", "starting_structure": "a calculated one from the Alexandria database"}, "values": {"unscreened_plasma_energy_of_free_electrons_eV": 6.27, "least_unscreened_plasma_energy_over_polarisations_eV": 5.52, "polarisation_of_plasmon_and_onset": "across c", "lowest_plasmon_eV": 10.27, "interband_onset_eV": null, "reflectance_percent": {"450 nm": 85, "550 nm": 85, "633 nm": 86, "650 nm": 86}, "permittivity_at_633_nm": {"ε1": -33, "ε2": 18}, "interband_ε2": {"0.5 eV": 200, "0.75 eV": 105, "1 eV": 81, "1.25 eV": 47, "1.5 eV": 34, "2 eV": 17, "3 eV": 5.2, "5 eV": 1.5}, "plasmonic_quality_−ε1/ε2_at_633_nm": 1.8, "colour_CIELAB": {"L*": 94, "a*": 0, "b*": 0, "C*": 0}, "sunlight_absorbed_by_an_opaque_piece_percent": 14, "daylight_through_a_10_nm_film_percent": 17, "width_of_hyperbolic_range_eV": 0.0, "absorption_of_a_small_sphere_in_water_um2_per_um3": {"400 to 700 nm": 6.3, "700 to 1350 nm": 1.4}, "mean_interband_ε2_from_800_to_2500_nm": 82}, "ground_state": {"method": "r²SCAN", "program": "dft", "energy_above_hull_meV_per_atom": 109, "magnetic_order": "none"}, "notes_on_the_results": {"notes": ["The free electrons' plasma energy is 6.27 eV (6.6 across c and 5.5 along c). The plasmon is given for light polarised across c, where the crystal conducts best. With the transitions between bands, the lowest plasmon lies at 10.27 eV, where that polarisation's ε₁ rises through zero and ε₂, with the free electrons' part, is 0.74.", "Up to 8 eV, the mean ε₂ of the transitions between bands has a local peak of 2.1 at 5.9 eV. For light polarised across c, the ε₂ of the transitions between bands is already over 1 at 0.3 eV, the lowest energy that is looked at, so no onset is given. A clear window, in which it stays under 1 just above the plasmon, is looked for only where the plasmon lies under 5 eV.", "The absorption of a small sphere of it in water has no strong, clear peak between 0.5 and 5 eV, but rises to 359 μm² per μm³ by 5 eV. The sphere's plasmon needs ε₁ near −3.5 and a small ε₂."]}, "run_times": {"this_property": ["r²SCAN single point with independent-particle optics (16 atoms, 200 k-points, 226 bands, k·p interpolation between the k-points): 96 s on 4 vCPUs (AMD EPYC)."]}}